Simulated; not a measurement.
{"formula": "ZrSi", "space_group": "Pnma", "property": "orbital make-up of the electronic states", "method": {"name": "r²SCAN, with Löwdin's projections of the states", "program": "our DFT code", "known_error": "In our tests on 61 crystals, our DFT code and VASP agreed within 0.05 eV on a centre and 1 point on a share nine times in ten, but another choice of orbitals often changes a share by 10 to 60% of itself, and typically moves a centre by 0.1 eV, or by 0.3 for an early metal's d and 0.7 for a metal's p."}, "notes": ["Our DFT code projects the states on free atoms' orbitals, made orthogonal by Löwdin's method, and our own script averages over energy, so counts and shares are approximate.", "A shell's centre is the mean energy of the middle 80% of its filled states, over all its element's atoms, and its marks are the means around their 10% and 90% points. Its count includes its share of the bonds, so a formally empty shell has one too.", "Energies are from the Fermi level, and states are counted down to −17 eV. A shell may have gaps between its marks, so its centre is a mean and needn't be a level. Weight in a distant band can pull a mark far out, and the centre too.", "Densities of states are of both spins, and are converged to about 5%, except beside narrow peaks and in dips. Those at the Fermi level are averaged over about 0.1 eV, so beside a steep edge they take in its tail.", "The rest of the states lies in shells that aren't named, such as most elements' outer s, or in no orbital, as between the atoms. Most metals' empty p shells aren't projected on, so their neighbours' counts and shares take in part of that weight.", "The remaining notes are on the crystal's structure and ground state.", "A crystal with this formula and space group has been made, but this one began from another, predicted structure, and needn't have the same arrangement of atoms."], "structure": {"cell": {"a": 14.063, "b": 3.773, "c": 5.32}, "sites": [["Zr", "4c", 0.0373, 0.25, 0.2471], ["Zr", "4c", 0.2868, 0.25, 0.5024], ["Si", "4c", 0.1041, 0.25, 0.7615], ["Si", "4c", 0.3548, 0.25, 0.9894]], "relaxed_in": "r²SCAN", "starting_structure": "a calculated one from the Open Quantum Materials Database"}, "values": {"filled_shells": {"Zr 4d": {"electrons_per_atom": 3.3, "centre_eV": -2.39, "lower_mark_eV": -6.4, "upper_mark_eV": -0.6}, "Si 3p": {"electrons_per_atom": 2.9, "centre_eV": -3.83, "lower_mark_eV": -7.5, "upper_mark_eV": -1.9}}, "states_at_the_fermi_level_per_eV_per_atom": 0.28, "mean_states_per_eV_per_atom_in_ranges_from_the_fermi_level": {"−1.5 to 0 eV": 0.46, "−0.3 to 0 eV": 0.28, "0 to 0.3 eV": 0.32, "0 to 1.5 eV": 0.47}, "shares_at_the_fermi_level_percent": {"Zr 4d": 77, "Si 3p": 15, "the rest": 8}, "states_at_the_fermi_level_per_eV_per_atom_of_its_element": {"Zr 4d": 0.43, "Si 3p": 0.084}}, "ground_state": {"method": "r²SCAN", "program": "our DFT code", "energy_above_hull_meV_per_atom": 0, "magnetic_order": "none"}, "notes_on_the_results": {"notes": ["Within 1.5 eV of the Fermi level the density of states, per eV and atom and averaged over about 0.1 eV, is highest (0.83) at the lower end of that range. Within 1.5 eV of the Fermi level it is lowest (0.27) at −0.05 eV."]}, "run_times": {"this_property": ["Our DFT code, r²SCAN single point with density of states (16 atoms, 210 k-points, 1,105-point k-mesh for the density of states): 31 s on 16 vCPUs (AMD EPYC)."]}}